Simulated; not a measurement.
{"material": "amorphous Hf₀.₉La₀.₁O₁.₆₇N₀.₁₉ on 3C-SiC", "family": "amorphous insulators on silicon, germanium and other cubic channels", "design": {"channel": "3C-SiC", "host": "Hf", "guest": "La", "share": 0.1, "nitrogen": 0.1}, "what": "one cell of amorphous Hf₀.₉La₀.₁O₁.₆₇N₀.₁₉", "formula": "Hf32La3N7O58", "method": "Quenched from the melt with the learned potential PET-MAD, which also gave the vibrations, and relaxed with its cell in r²SCAN (our DFT code). The gap with vibrations is from one snapshot, so its difference from the gap at rest is noisy. A gap is at Γ. It passes over one filled level for every 20 anions, and up to as many empty ones that are spread over fewer than ten atoms. The optical permittivity is from r²SCAN in VASP.", "check_against_measurements": {"summary": "This method failed its check, against internal photoemission from one group on 12 channels and photoemission from seven groups on silicon. Between channels, a change in the insulator's conduction edge over the channel's valence edge was 0.68 eV off (root mean square), where 0.5 was allowed and predicting no change gives 0.70. A change of insulator was 0.69 eV off for electrons, against 0.64, and 0.87 for holes, against 0.92. Without silica, both were about twice as far off as predicting no change. Against internal photoemission, the conduction edges of insulators other than silica lay 0.5 eV too low on silicon, on average, and 0.5 eV too high on germanium. Barriers for holes were 0.7 eV too high on average, and Al₂O₃'s and HfO₂'s on silicon 0.9 to 2.3 eV too high. Nine of the alloy channels weren't compared, SiGe among them. The channel's gap, which the barrier for electrons subtracts, is unchecked, as are the density, the permittivity and the bonds.", "properties": {}}, "caveats": ["By our own rule, a cell is partly crystallised if its cations' strongest Bragg peak is over half a perfect crystal's. Glassy ones have 0.15 to 0.4 of it, and some lie between.", "The hybrid's gaps of these glasses can miss those of real films by about 2 eV either way. Silica's is 9.9 eV against a measured 8.9 (Afanas'ev and Stesmans, 2000)."], "quench_ps": 13.8, "partly_crystallised": false, "density_g_cm3": 8.726, "optical_permittivity_zz": 4.378, "gap_ev": {"r2scan": 3.709, "hse06": 4.592, "dielectric_dependent_pbe0": 5.161, "dielectric_dependent_pbe0_with_vibrations": 5.137}, "cations": {"Hf": {"anions_around": 6.156, "median_bond_angstrom": 2.117}, "La": {"anions_around": 6.667, "median_bond_angstrom": 2.492}}, "largest_force_left_ev_angstrom": 0.037, "structure_from_learned_potential": {"lattice_angstrom": [[11.097, 0.0, 0.0], [0.0, 11.097, 0.0], [0.0, 0.0, 11.097]], "sites_fractional": [["O", 0.1173, 0.2239, 0.8184], ["Hf", 0.703, 0.9451, 0.9852], ["N", 0.4888, 0.1986, 0.7264], ["O", 0.811, 0.5156, 0.8023], ["Hf", 0.2948, 0.2576, 0.4334], ["Hf", 0.3463, 0.6751, 0.3833], ["N", 0.3169, 0.6888, 0.2017], ["Hf", 0.3823, 0.9764, 0.4023], ["O", 0.042, 0.8053, 0.3543], ["O", 0.4363, 0.3412, 0.5297], ["Hf", 0.9687, 0.1496, 0.9067], ["O", 0.9272, 0.3825, 0.2595], ["O", 0.4969, 0.9992, 0.5456], ["O", 0.2276, 0.4428, 0.7652], ["O", 0.0893, 0.7866, 0.0271], ["Hf", 0.3774, 0.3575, 0.7079], ["Hf", 0.0799, 0.3051, 0.1886], ["Hf", 0.0535, 0.7107, 0.5058], ["O", 0.586, 0.8047, 0.0863], ["Hf", 0.6147, 0.9194, 0.6553], ["O", 0.2914, 0.8305, 0.4752], ["O", 0.6943, 0.7131, 0.8981], ["La", 0.8419, 0.2093, 0.3658], ["Hf", 0.5358, 0.1317, 0.2226], ["N", 0.7203, 0.0843, 0.6355], ["O", 0.9634, 0.5716, 0.4179], ["O", 0.8704, 0.2784, 0.7887], ["O", 0.022, 0.6478, 0.18], ["O", 0.0545, 0.0173, 0.9927], ["La", 0.4712, 0.6743, 0.8282], ["O", 0.5416, 0.5556, 0.0235], ["O", 0.9712, 0.0959, 0.517], ["Hf", 0.1875, 0.6364, 0.0826], ["N", 0.1943, 0.2974, 0.5783], ["N", 0.6753, 0.3219, 0.9351], ["N", 0.6512, 0.031, 0.1295], ["O", 0.4783, 0.8288, 0.3369], ["O", 0.8116, 0.5186, 0.0797], ["O", 0.7432, 0.5506, 0.5845], ["Hf", 0.1111, 0.1442, 0.6491], ["Hf", 0.4097, 0.0519, 0.8021], ["Hf", 0.5235, 0.3755, 0.009], ["Hf", 0.8426, 0.4095, 0.6526], ["O", 0.2267, 0.0814, 0.4374], ["O", 0.259, 0.0525, 0.6857], ["O", 0.9553, 0.2809, 0.0345], ["Hf", 0.5851, 0.1855, 0.533], ["O", 0.5882, 0.9964, 0.837], ["Hf", 0.7911, 0.6871, 0.73], ["Hf", 0.0843, 0.4347, 0.487], ["O", 0.6157, 0.7388, 0.6862], ["O", 0.0354, 0.4616, 0.8994], ["O", 0.9626, 0.6951, 0.8283], ["O", 0.9332, 0.3351, 0.5137], ["O", 0.1856, 0.3593, 0.3359], ["O", 0.9858, 0.0362, 0.7535], ["O", 0.4094, 0.866, 0.7358], ["Hf", 0.0654, 0.997, 0.3793], ["Hf", 0.1886, 0.3588, 0.9316], ["O", 0.377, 0.3602, 0.906], ["O", 0.7618, 0.6867, 0.2369], ["O", 0.1803, 0.6931, 0.6491], ["Hf", 0.6871, 0.6528, 0.0621], ["O", 0.8986, 0.9685, 0.2922], ["O", 0.4447, 0.159, 0.3951], ["O", 0.8557, 0.8551, 0.0448], ["O", 0.171, 0.4519, 0.0956], ["Hf", 0.8918, 0.5596, 0.254], ["La", 0.7036, 0.886, 0.3135], ["O", 0.8145, 0.8765, 0.7726], ["O", 0.0169, 0.5162, 0.6397], ["O", 0.1974, 0.5844, 0.4447], ["O", 0.3519, 0.1112, 0.95], ["O", 0.187, 0.2186, 0.0685], ["Hf", 0.1104, 0.5894, 0.7883], ["O", 0.3246, 0.8821, 0.0115], ["O", 0.4871, 0.5805, 0.4322], ["Hf", 0.9952, 0.8396, 0.1738], ["O", 0.7344, 0.8835, 0.5199], ["Hf", 0.2384, 0.8644, 0.6613], ["O", 0.1502, 0.8628, 0.8105], ["O", 0.7974, 0.0864, 0.914], ["O", 0.5046, 0.2947, 0.1625], ["O", 0.0389, 0.164, 0.2885], ["O", 0.6765, 0.3254, 0.6554], ["Hf", 0.2378, 0.0335, 0.0694], ["Hf", 0.4212, 0.838, 0.1518], ["Hf", 0.8816, 0.9532, 0.6143], ["Hf", 0.9932, 0.8653, 0.8849], ["O", 0.9069, 0.757, 0.5982], ["Hf", 0.683, 0.1898, 0.7933], ["O", 0.137, 0.952, 0.2109], ["O", 0.6556, 0.1, 0.3693], ["O", 0.6577, 0.3346, 0.4338], ["O", 0.4852, 0.5013, 0.699], ["O", 0.0786, 0.9079, 0.5584], ["Hf", 0.8451, 0.404, 0.9424], ["O", 0.2492, 0.6251, 0.9139], ["Hf", 0.585, 0.4724, 0.5335], ["N", 0.3816, 0.0166, 0.2125]]}, "structure_after_r2scan": {"lattice_angstrom": [[10.752, -0.183, -0.306], [-0.183, 11.242, 0.168], [-0.306, 0.168, 11.277]], "sites_fractional": [["O", 0.1166, 0.2367, 0.8221], ["Hf", 0.6893, 0.9491, 0.9948], ["N", 0.4795, 0.199, 0.736], ["O", 0.8263, 0.5061, 0.786], ["Hf", 0.2957, 0.2491, 0.4375], ["Hf", 0.3515, 0.6862, 0.378], ["N", 0.3269, 0.6997, 0.1986], ["Hf", 0.3798, 0.9767, 0.3988], ["O", 0.0202, 0.7935, 0.3557], ["O", 0.4476, 0.3313, 0.5287], ["Hf", 0.9677, 0.1523, 0.9101], ["O", 0.9289, 0.3766, 0.2511], ["O", 0.4918, 0.0097, 0.5444], ["O", 0.2339, 0.455, 0.7681], ["O", 0.0758, 0.7771, 0.0309], ["Hf", 0.377, 0.3575, 0.7074], ["Hf", 0.0843, 0.3054, 0.187], ["Hf", 0.0435, 0.7021, 0.5103], ["O", 0.5647, 0.7948, 0.0209], ["Hf", 0.6051, 0.9275, 0.6664], ["O", 0.2876, 0.8334, 0.4709], ["O", 0.6956, 0.6651, 0.8791], ["La", 0.8516, 0.2165, 0.3747], ["Hf", 0.5385, 0.1259, 0.2274], ["N", 0.7166, 0.0919, 0.6464], ["O", 0.9596, 0.5514, 0.4188], ["O", 0.8695, 0.2795, 0.7924], ["O", 0.038, 0.6359, 0.1914], ["O", 0.0475, 0.0107, 0.9904], ["La", 0.4697, 0.6711, 0.8255], ["O", 0.5483, 0.5532, 0.0373], ["O", 0.9683, 0.0866, 0.5105], ["Hf", 0.1934, 0.6363, 0.0833], ["N", 0.2162, 0.3028, 0.586], ["N", 0.6783, 0.328, 0.93], ["N", 0.6164, 0.987, 0.1456], ["O", 0.4823, 0.8358, 0.3376], ["O", 0.8189, 0.523, 0.0723], ["O", 0.7423, 0.5524, 0.582], ["Hf", 0.0895, 0.1715, 0.6531], ["Hf", 0.3938, 0.0561, 0.8095], ["Hf", 0.5363, 0.3794, 0.0138], ["Hf", 0.8403, 0.403, 0.6468], ["O", 0.2272, 0.0763, 0.4354], ["O", 0.2367, 0.0629, 0.688], ["O", 0.9587, 0.2843, 0.031], ["Hf", 0.5926, 0.1879, 0.5329], ["O", 0.5824, 0.0032, 0.8428], ["Hf", 0.7863, 0.6778, 0.7223], ["Hf", 0.1045, 0.4402, 0.4984], ["O", 0.6074, 0.747, 0.6821], ["O", 0.0454, 0.4695, 0.9035], ["O", 0.9632, 0.6924, 0.8228], ["O", 0.9648, 0.3125, 0.5499], ["O", 0.1859, 0.3599, 0.3462], ["O", 0.9772, 0.0507, 0.7523], ["O", 0.4066, 0.8786, 0.7338], ["Hf", 0.0583, 0.9891, 0.3728], ["Hf", 0.1967, 0.3639, 0.9348], ["O", 0.3853, 0.3625, 0.9057], ["O", 0.7816, 0.6945, 0.2266], ["O", 0.1833, 0.7031, 0.6513], ["Hf", 0.6982, 0.6617, 0.0498], ["O", 0.8911, 0.962, 0.2758], ["O", 0.4475, 0.1651, 0.384], ["O", 0.8334, 0.8372, 0.0365], ["O", 0.1873, 0.4501, 0.0993], ["Hf", 0.8962, 0.5514, 0.2503], ["La", 0.709, 0.8712, 0.3342], ["O", 0.8157, 0.8702, 0.7721], ["O", 0.0232, 0.5267, 0.6328], ["O", 0.204, 0.5905, 0.4514], ["O", 0.3459, 0.1145, 0.9554], ["O", 0.1853, 0.2184, 0.0709], ["Hf", 0.1154, 0.5956, 0.788], ["O", 0.3136, 0.8914, 0.0167], ["O", 0.491, 0.5829, 0.4218], ["Hf", 0.9836, 0.8236, 0.1755], ["O", 0.7244, 0.8982, 0.5303], ["Hf", 0.2294, 0.878, 0.6534], ["O", 0.1401, 0.868, 0.8004], ["O", 0.7914, 0.091, 0.9317], ["O", 0.5402, 0.2861, 0.1612], ["O", 0.0425, 0.1612, 0.2853], ["O", 0.6668, 0.3274, 0.6608], ["Hf", 0.2319, 0.036, 0.0762], ["Hf", 0.4368, 0.8539, 0.1414], ["Hf", 0.8847, 0.9489, 0.6179], ["Hf", 0.9898, 0.8595, 0.8849], ["O", 0.8964, 0.7544, 0.592], ["Hf", 0.6752, 0.1934, 0.7993], ["O", 0.1279, 0.9408, 0.214], ["O", 0.6652, 0.1018, 0.3697], ["O", 0.6881, 0.3391, 0.4485], ["O", 0.4846, 0.5044, 0.6844], ["O", 0.0671, 0.8987, 0.5474], ["Hf", 0.8521, 0.4117, 0.9387], ["O", 0.2555, 0.6355, 0.9182], ["Hf", 0.5799, 0.4727, 0.532], ["N", 0.3743, 0.0194, 0.2138]]}, "run_times": ["r²SCAN and HSE06 on the channel's crystal in our DFT code (8 atoms): 9 s on 16 vCPUs (AMD EPYC).", "melt, quench and vibrations of the glass with PET-MAD, 6 runs (100 atoms): 1,601 to 2,308 s each on 4 vCPUs (AMD EPYC).", "r²SCAN relaxation of the glass in our DFT code, 6 runs (100 atoms): 247 to 992 s each on 16 vCPUs (Intel Xeon).", "levels of the glass in our DFT code, once with HSE06 and twice with dielectric-dependent PBE0, 6 runs (100 atoms): 444 to 2,434 s each on 16 vCPUs (AMD EPYC, Intel Xeon).", "melt and quench of the insulator on the channel with PET-MAD, 10 runs (229 atoms): 585 to 1,123 s each on 16 vCPUs (AMD EPYC, Intel Xeon).", "r²SCAN relaxation of the stack in our DFT code, 10 runs (229 atoms): 126 to 320 s each on 16 vCPUs (AMD EPYC, Intel Xeon)."]}